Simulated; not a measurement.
{"formula": "MoN", "space_group": "P6_3/mmc", "property": "lattice thermal conductivity", "of": {"temperature_K": 300}, "method": {"name": "harmonic phonons by finite displacements in r²SCAN", "program": "Our DFT code for the forces and phonopy 4.13 for the interpolation, with our own scripts for the force constants and sums", "known_error": "In our tests of r²SCAN, 11 of 136 crystals with a measured structure had an imaginary mode, and in 7 crystals whose lowest mode was at 20i to 73i cm⁻¹, VASP's lay within 9 cm⁻¹ of it."}, "notes": ["The electrons are smeared by 0.15 eV, which weakens any anomaly that comes from the Fermi surface.", "In a metal an imaginary mode can depend on the functional: in our test on a compound without moments, one of about 70i cm⁻¹ in r²SCAN was a real 75 in PBEsol.", "The k-points can move a metal's low modes far: in our tests a denser mesh raised one by half in one metal, and made a large imaginary one real in another.", "The remaining notes are on the crystal's structure and ground state.", "A measured crystal that otherwise matches it is reported with a distortion to a lower symmetry, which the calculated one lacks."], "caution": "Some of these results are doubtful; see the notes after them.", "structure": {"cell": {"a": 2.847, "c": 5.673}, "sites": [["Mo", "2a", 0, 0, 0], ["N", "2c", "1/3", "2/3", 0.25]], "relaxed_in": "r²SCAN", "starting_structure": "a calculated one from the Materials Project"}, "values": {"conductivity_W_per_m_K": null}, "ground_state": {"method": "r²SCAN", "program": "our DFT code", "energy_above_hull_meV_per_atom": 60, "magnetic_order": "none"}, "notes_on_the_results": {"notes": ["No conductivity was calculated, since the Boltzmann equation needs every phonon to be real.", "The imaginary modes weren't calculated again with more k-points, although too few can make one where the bands are steep.", "There are imaginary modes at 4 of the 8 wavevectors that were calculated. The lowest calculated mode is 225i cm⁻¹ at M. It has 86% of its kinetic energy on Mo and 14% on N, and moves the atoms mostly perpendicular to c. So the crystal, as calculated, would distort at 0 K, unless zero-point motion prevents it. Heat can make such a structure stable, which harmonic phonons can't show.", "The remaining notes are on the crystal's structure and ground state.", "Another structure of this formula, a measured one (COD 1532798) in space group P6_3mc, lies 27 meV per atom below the crystal."]}, "run_times": {"this_property": ["Our DFT code, r²SCAN single point (4 atoms, 4,000 k-points): 8 s on 4 vCPUs (AMD EPYC).", "Our DFT code, r²SCAN single point, 18 runs: from 12 s (4 atoms, 4,000 k-points) to 65 s (16 atoms, 1,000 k-points) on 16 vCPUs, summing to 11 min.", "phonopy, phonon spectrum and thermal properties from given force constants (4 atoms): 2 s on 4 vCPUs (AMD EPYC).", "phonopy, phonon density of states from given force constants (4 atoms): 2 s on 4 vCPUs (AMD EPYC).", "Together these used 2.9 vCPU-hours."]}}